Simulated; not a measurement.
{"formula": "PbSnO4", "space_group": "Cmmm", "property": "band gap", "method": {"name": "HSE06, without phonons or spin–orbit coupling, but for the values that name the coupling", "program": "dft", "known_error": "In our tests on 31 oxides and halides of Zn, Cd, Ga, In, Ge, Sn or Sb, HSE06's gap was nearly always narrower than the measured one, by 0.55 eV on average."}, "notes": ["The change that spin–orbit coupling makes to the gap is from HSE06 made self-consistent with it.", "Coordinates of k are in the reciprocal axes of the conventional cell."], "structure": {"cell": {"a": 6.885, "b": 6.914, "c": 3.291}, "sites": [["Pb", "2a", 0, 0, 0], ["Sn", "2c", 0.5, 0, 0.5], ["O", "4h", 0.2017, 0, 0.5], ["O", "4i", 0, 0.3143, 0]], "relaxed_in": "r²SCAN", "starting_structure": "a calculated one, made by putting other elements into a structure from the Materials Project or the Crystallography Open Database and relaxing it with the learned potential PET-OMat"}, "values": {"band_gap_eV": 1.21, "gap_type": "indirect", "valence_top_at": "zone-boundary point k = (0.5, 0.5, 0.5)", "conduction_bottom_at": "Γ", "least_direct_gap_eV": 1.24, "least_direct_gap_at": "Γ", "band_gap_with_spin_orbit_eV": 1.21, "least_direct_gap_with_spin_orbit_eV": 1.27}, "ground_state": {"method": "r²SCAN", "program": "dft", "energy_above_hull_meV_per_atom": 17, "band_gap_eV": 0.24, "band_gap_with_spin_orbit_eV": 0.27, "magnetic_order": "none"}, "notes_on_the_results": {"notes": ["The coupling changes the ground state's gap by at most a third, and on average narrows its direct gaps by under a third of the least one, so the bands are taken not to be inverted by it."]}, "run_times": {"this_property": ["HSE06 single point with band energies (6 atoms, 216 k-points, bands at 2 k-points): 14 s on 16 vCPUs (AMD EPYC).", "HSE06+SOC single point with band energies (6 atoms, 216 k-points, bands at 1 k-point): 87 s on 16 vCPUs (AMD EPYC).", "Together these used 27 vCPU-minutes."]}}